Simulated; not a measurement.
{"formula": "CoIr4Ga5", "space_group": "P4/mmm", "property": "magnetic ground state among collinear orders", "method": {"name": "r²SCAN", "program": "dft", "known_error": "On metals of V to Ni other than oxides and halides in our tests, it told rightly whether a magnet has a net moment or is an antiferromagnet in 82 of 96, made strong magnets' net moments 14% too large on average, and gave moments to 13 of 22 that have no magnetic order. Its competing phases and elements may have used any of our builds. Put on one zero, their energies agreed within 0.13 meV per atom in nine of ten, but about one magnetic run in fifty ended in another state."}, "notes": ["The moments are spins alone, and a site's is that within a sphere whose radius is about 0.4 of its atom's shortest bond.", "The values with spin–orbit coupling rest on a further run, with no atom moved and the spins started along c. All the others leave it out.", "r²SCAN puts the magnetic metals Cr, Fe and Co too low in energy beside many of their compounds, so one that has been made can seem unstable, most of all where that element is among its competing phases.", "Plain r²SCAN's moments in the antiferromagnetic metals that we tested were about right where the measured ones are large, but 1 to 2 μB too high where those are about 2 μB or less. Plain r²SCAN also gives moments, small or large, to many metals that have no magnetic order."], "caution": "Some of these results are doubtful; see the notes after them.", "values": {"magnetic_order": "antiferromagnetic", "kind_of_order_is_decided_in_this_method": false, "net_moment_μB_per_formula_unit": 0.0, "site_moments_μB": {"Co": [1.14, -1.14]}, "with_spin_orbit": {"sizes_of_spin_moments_μB": {"Co": 1.1}}, "without_it_on_the_same_k_points": {"sizes_of_spin_moments_μB": {"Co": 1.11}}, "list_of_orders": [{"order": "the ground state's order (spins opposed in none of the Co–Co pairs at 2.99 Å and all at 15.05 Å)", "energy_meV_per_magnetic_atom": -4.1}, {"order": "spins opposed in none of the Co–Co pairs at 2.99 Å and half at 15.05 Å", "energy_meV_per_magnetic_atom": -1.0}, {"order": "parallel spins", "energy_meV_per_magnetic_atom": 0}, {"order": "spins opposed in 1/4 of the Co–Co pairs at 2.99 Å and none at 15.05 Å", "energy_meV_per_magnetic_atom": 37}, {"order": "spins opposed in all of the Co–Co pairs at 2.99 Å and none at 15.05 Å (0.8 μB on Co)", "energy_meV_per_magnetic_atom": 130}]}, "structure": {"cell": {"a": 2.99, "c": 15.049}, "sites": [["Co", "1a", 0, 0, 0], ["Ir", "2g", 0, 0, 0.1947], ["Ir", "2g", 0, 0, 0.3985], ["Ga", "1d", 0.5, 0.5, 0.5], ["Ga", "2h", 0.5, 0.5, 0.0892], ["Ga", "2h", 0.5, 0.5, 0.2949]], "relaxed_in": "r²SCAN", "starting_structure": "a calculated one from the Alexandria database"}, "ground_state": {"method": "r²SCAN", "program": "dft", "energy_above_hull_meV_per_atom": 32}, "notes_on_the_results": {"notes": ["By their coarse meshes of k-points, the list's energies can be several meV off.", "The magnetic order is undecided, since the lowest states are too close to rank with confidence. One of them has a net moment of 1.0 μB per formula unit, and the values are for another. Spins are parallel out to 14.95 Å, and opposed in all of the Co–Co pairs at 15.05 Å and in none at 15.25 Å. The spins form alternating (001) layers, 15.0 Å apart.", "This is the lowest state found from ten collinear starts. The list's distances and energies, per Co, are from rougher runs with fewer k-points, on the structure relaxed from parallel spins. With the full k-points, and relaxed only where that promised a gain, this state lies 2.5 meV per Co below parallel spins. Relaxing this order promised next to no gain, so its structure is the one to which the parallel start relaxed. The list leaves out further states, from +48 up."]}}